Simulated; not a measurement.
{"formula": "SrCrSeO6", "space_group": "C2", "property": "electric field gradients and quadrupole couplings", "method": {"name": "r²SCAN", "program": "dft", "known_error": "In our tests on 74 crystals, none a known magnet or with a U, 83 quadrupole couplings lay typically 10% from the measured ones, but small ones can be far off, and in four salts with nearly degenerate d orbitals Fe's Mössbauer splittings were mostly 1.6 to 3 times too large."}, "notes": ["The gradients are for atoms at rest. Vzz is the tensor's principal value of largest size. A coupling is the size of eQVzz/h, for the isotope's tabulated quadrupole moment Q (Stone, IAEA, INDC(NDS)-0833, 2021). A site's number counts its element's sites in the structure's order.", "The gradients are those of the magnetic state, whose order, uneven filling of the orbitals or slight distortion can give a site a gradient or an asymmetry that the structure's symmetry forbids. Where it makes a site's atoms differ, the largest is given. An NQR line leaves out the hyperfine field of that order, which would split it.", "The remaining notes are on the crystal's structure and ground state.", "r²SCAN can choose the wrong magnetic order, or give one to a crystal that really has none."], "caution": "The crystal's structure or ground state is in some doubt; see the notes after the results.", "structure": {"cell": {"a": 5.018, "b": 8.44, "c": 5.384, "beta": 91.48}, "sites": [["Sr", "2a", 0, 0, 0], ["Cr", "2b", 0, 0.6734, 0.5], ["Se", "2b", 0, 0.33, 0.5], ["O", "4c", 0.1173, 0.4889, 0.6909], ["O", "4c", 0.1805, 0.1914, 0.6916], ["O", "4c", 0.2051, 0.8041, 0.6961]], "relaxed_in": "r²SCAN", "starting_structure": "a calculated one from the Alexandria database"}, "values": {"sites": {"Sr": {"Vzz_1e21_V_per_m2": -6.44, "asymmetry": 0.21, "isotope": "87Sr", "quadrupole_coupling_size_MHz": 47.5, "highest_NQR_line_MHz": 7.88}, "Cr": {"Vzz_1e21_V_per_m2": -7.19, "asymmetry": 0.06, "isotope": "53Cr", "quadrupole_coupling_size_MHz": 26.1, "highest_NQR_line_MHz": 13.1}, "Se": {"Vzz_1e21_V_per_m2": 6.81, "asymmetry": 0.08}, "O1": {"Vzz_1e21_V_per_m2": 13.3, "asymmetry": 0.49, "Vzz_axis": "towards a neighbouring Se", "isotope": "17O", "quadrupole_coupling_size_MHz": 8.21, "highest_NQR_line_MHz": 2.36}, "O2": {"Vzz_1e21_V_per_m2": 13.7, "asymmetry": 0.48, "Vzz_axis": "towards a neighbouring Se", "isotope": "17O", "quadrupole_coupling_size_MHz": 8.5, "highest_NQR_line_MHz": 2.45}, "O3": {"Vzz_1e21_V_per_m2": 9.81, "asymmetry": 0.39, "Vzz_axis": "at 67° to its shortest bond (to Cr)", "isotope": "17O", "quadrupole_coupling_size_MHz": 6.07, "highest_NQR_line_MHz": 1.77}}}, "ground_state": {"method": "r²SCAN", "program": "dft", "energy_above_hull_meV_per_atom": 125, "magnetic_order": "antiferromagnetic"}, "notes_on_the_results": {"notes": ["By Löwdin's projections, O1's p orbital along the axis of Vzz holds 1.42 electrons, and the two across it 1.76 each on average; O2's p orbital along the axis of Vzz holds 1.41 electrons, and the two across it 1.76 each on average; O3's p orbital along the axis of Vzz holds 1.46 electrons, and the two across it 1.70 each on average. These counts move charge from anions to cations, so they compare only between sites with like neighbours, and to about 0.03 electron. In our tests such counts followed large changes of a gradient, but not always those of about 10%.", "The remaining notes are on the crystal's structure and ground state.", "Without a U, the gap in r²SCAN of a compound with moments on an open d shell can be several times too narrow."]}, "run_times": {"this_property": ["r²SCAN single point with electric field gradients (18 atoms, 192 k-points, spin-polarised): 34 s on 16 vCPUs (AMD EPYC).", "r²SCAN single point (18 atoms, 192 k-points, spin-polarised): 46 s on 16 vCPUs (AMD EPYC).", "Together these used 21 vCPU-minutes."]}}